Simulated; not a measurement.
{"material": "amorphous Ge₃₉Sb₂₀Te₄₁", "family": "selector and phase-change alloys", "design": {"base": "Te", "second": "Ge", "second_percent": 39, "third": "Sb", "third_percent": 20, "fourth": null, "fourth_percent": 0}, "nominal_atomic_percent": {"Ge": 39.0, "Sb": 20.0, "Te": 41.0}, "method": "One cell of this glass, which learned potentials quenched from the melt and DFT then relaxed. One cell's values scatter about the glass's. The melts were cooled under a load, which was chosen to bring six trial glasses near their measured densities. So fast a quench leaves more disorder than a real glass has, and the composition may really crystallise or unmix. VASP then calculated the cells in r²SCAN+rVV10 at one k-point, without spin. A cell counts as relaxed if no force is over 0.15 eV/Å. A learned potential proposes how the ions follow a strain or a field, and directions in which it slides are pinned. That can leave one cell's modulus a fifth too high. The moduli are Voigt's averages, an upper bound. Neighbours are counted within 0.4 Å of the sum of their covalent radii but not across four-membered rings, and their means are over the atoms. The mean bond length averages each kind of bond's median. The formation energy is from the elements' crystals and molecules, whose runs had their own cutoff and k-meshes, with no correction. The electrons' responses are plain r²SCAN's. The spectrum is of independent electrons on a finer mesh, with the empty bands raised by HSE06's shift. Tauc's line is fitted where α is 100,000 to 400,000 per cm. The index is at 1550 nm, from that spectrum alone. The index leaves out the defects' absorption, below the Tauc gap or under 0.25 eV in r²SCAN. A nearly gapless cell's index can be a fifth from the others'.", "check_against_measurements": {"summary": "Against measurements on chalcogenide films and glasses, this method's mean error, and its root-mean-square error in a change, were: density 3% low and 4% (32 cases, and 1 with no value); Young's modulus 14% low and 20% (32 cases); index 7% high and 11% (18 cases); dielectric constant κ 4% high and 24% (8 cases, and 2 with no value); Tauc gap 22% low and 29% (27 cases). Over amorphous materials of all sorts, they were 1% high and 2% for 50 bond lengths, and 1% high and 13% for 53 coordination numbers. Between like materials the Tauc gap did no better than predicting no change. There were too few cases to judge dielectric constant κ. No formation energy or thermal conductivity was compared.", "properties": {"density": {"bar": "met", "least_change_taken_as_resolved": "10%"}, "Young's modulus": {"bar": "missed, with an error in a change of 20%, against a bar of 13% and 44% for predicting no change", "least_change_taken_as_resolved": "22%"}, "refractive index": {"bar": "missed, with an error in a change of 11%, against a bar of 3.5% and 22% for predicting no change", "least_change_taken_as_resolved": "13%"}, "mean bond length": {"bar": "missed, with an error in a change of 2.7% among films, against a bar of 2% and 22% for predicting no change", "least_change_taken_as_resolved": "4%"}, "mean coordination number": {"bar": "missed, with an error in a change of 13% (15% among films), against a bar of 10% and 69% for predicting no change", "least_change_taken_as_resolved": "17%"}}, "failed": {"Tauc gap, between like materials": "an error in a change of 29%, against a bar of 9% and 24% for predicting no change"}}, "atoms_in_the_cell": {"Ge": 39, "Sb": 20, "Te": 41}, "density_g_per_cm3": 5.542, "youngs_modulus_gpa": 25.406, "mean_coordination": 2.92, "mean_bond_length_angstrom": 2.686, "formation_energy_ev_per_atom": 0.074, "refractive_index": 4.689, "tauc_gap_ev": 0.575, "bulk_modulus_gpa": 21.986, "shear_modulus_gpa": 9.716, "hse06_gap_between_levels_at_gamma_ev": 0.576, "failures": ["It gave no response to a field. The electrons didn't reach self-consistency."], "structure_from_the_learned_potential": {"cubic_cell_side_angstrom": 14.551, "positions_angstrom": {"Ge": [[5.985, 9.022, 13.989], [2.123, 8.08, 2.09], [3.011, 2.213, 5.514], [4.617, 9.527, 5.254], [6.164, 2.196, 8.643], [0.645, 6.173, 13.372], [12.112, 5.805, 7.358], [14.364, 1.212, 3.878], [5.375, 4.792, 12.4], [10.007, 7.374, 4.552], [5.402, 8.983, 9.805], [3.624, 12.25, 12.682], [5.927, 1.284, 14.182], [13.113, 4.594, 14.187], [1.281, 9.73, 0.394], [9.677, 10.691, 6.094], [11.884, 9.541, 8.725], [12.082, 11.36, 10.449], [7.764, 8.289, 4.024], [10.186, 1.855, 8.166], [5.133, 10.414, 1.278], [12.788, 13.596, 6.531], [3.084, 2.219, 11.037], [3.051, 11.414, 0.455], [11.806, 9.903, 14.539], [10.432, 12.899, 6.922], [7.254, 4.01, 2.372], [6.135, 12.681, 1.758], [7.936, 10.748, 4.351], [0.627, 5.152, 4.447], [10.242, 12.754, 9.4], [13.796, 13.198, 0.059], [6.033, 7.136, 2.681], [0.881, 3.153, 10.699], [12.182, 1.477, 11.916], [12.837, 4.769, 5.163], [13.799, 10.904, 1.101], [4.322, 8.817, 2.903], [12.074, 0.458, 14.252]], "Sb": [[2.644, 9.731, 7.021], [2.389, 12.729, 2.714], [0.76, 8.744, 12.558], [9.34, 6.549, 14.299], [14.47, 2.445, 8.108], [0.444, 7.786, 4.124], [8.196, 10.182, 13.124], [9.286, 8.963, 8.148], [9.342, 0.722, 3.31], [6.492, 6.476, 0.135], [1.012, 3.828, 2.146], [6.429, 12.768, 7.965], [9.6, 3.119, 0.295], [0.003, 12.322, 9.873], [9.165, 7.814, 11.69], [14.473, 11.375, 3.617], [6.102, 0.039, 10.206], [9.566, 6.351, 6.938], [9.428, 9.17, 1.018], [11.15, 5.403, 3.126]], "Te": [[1.039, 0.158, 1.317], [12.252, 2.394, 1.568], [3.534, 2.216, 13.643], [2.19, 4.536, 6.457], [5.398, 5.049, 3.99], [12.671, 13.58, 3.643], [1.363, 0.229, 5.969], [0.785, 13.338, 12.493], [8.791, 12.232, 2.371], [8.013, 11.419, 9.96], [3.934, 11.501, 8.796], [10.963, 3.897, 12.475], [6.59, 1.352, 2.395], [14.513, 2.504, 13.075], [13.556, 7.555, 8.695], [7.37, 2.885, 12.651], [1.584, 5.622, 10.977], [5.473, 1.637, 6.126], [3.245, 0.039, 9.742], [4.086, 9.366, 12.203], [5.644, 11.911, 4.871], [11.248, 11.915, 12.883], [13.13, 0.157, 9.223], [9.03, 3.531, 4.334], [9.498, 0.454, 10.492], [6.476, 8.024, 6.334], [8.601, 0.07, 6.216], [3.432, 7.574, 8.564], [6.281, 13.253, 13.568], [6.801, 6.604, 10.706], [8.28, 3.66, 8.675], [12.47, 8.084, 12.799], [3.271, 2.337, 2.899], [12.361, 2.259, 5.647], [13.485, 11.07, 7.155], [11.422, 9.554, 4.51], [2.66, 5.869, 0.746], [9.497, 0.221, 0.068], [12.17, 3.91, 9.212], [4.505, 3.959, 9.665], [13.264, 7.249, 1.992]]}}, "structure_relaxed_by_dft": {"cubic_cell_side_angstrom": 14.653, "positions_angstrom": {"Ge": [[5.985, 9.054, 14.143], [2.077, 8.139, 2.121], [3.063, 2.213, 5.567], [4.659, 9.601, 5.3], [6.217, 2.209, 8.727], [0.653, 6.205, 13.466], [12.258, 5.82, 7.475], [14.454, 1.361, 3.872], [5.405, 4.847, 12.391], [10.051, 7.394, 4.567], [5.427, 9.037, 9.871], [3.523, 12.279, 12.764], [5.897, 1.311, 14.346], [13.03, 4.678, 14.194], [1.185, 9.79, 0.442], [9.8, 10.688, 6.106], [12.003, 9.557, 8.785], [12.154, 11.378, 10.534], [7.785, 8.3, 4.036], [10.252, 1.885, 8.108], [5.065, 10.503, 1.275], [13.043, 13.504, 6.552], [3.16, 2.284, 11.238], [2.962, 11.463, 0.434], [11.852, 10.064, 14.633], [10.656, 12.857, 6.95], [7.411, 4.13, 2.492], [6.11, 12.736, 1.848], [8.047, 10.773, 4.344], [0.687, 5.187, 4.589], [10.322, 12.777, 9.427], [13.868, 13.375, 0.006], [5.986, 7.163, 2.727], [0.953, 3.224, 10.759], [12.284, 1.534, 11.917], [12.96, 4.827, 5.255], [13.856, 11.089, 1.133], [4.293, 8.899, 2.937], [12.126, 0.526, 14.254]], "Sb": [[2.702, 9.962, 7.081], [2.479, 12.994, 2.589], [0.729, 8.808, 12.684], [9.273, 6.53, 14.531], [14.632, 2.352, 8.17], [0.405, 7.816, 4.169], [8.217, 10.214, 13.303], [9.406, 8.991, 8.202], [9.406, 0.753, 3.373], [6.408, 6.48, 0.173], [0.949, 3.774, 2.337], [6.549, 12.884, 8.123], [9.559, 3.092, 0.179], [0.071, 12.215, 10.049], [9.211, 7.836, 11.923], [14.635, 11.713, 3.63], [6.232, 0.09, 10.34], [9.717, 6.416, 7.008], [9.508, 9.219, 1.066], [11.271, 5.415, 3.21]], "Te": [[1.094, 0.244, 1.127], [12.222, 2.511, 1.438], [3.578, 2.507, 13.857], [2.235, 4.517, 6.617], [5.505, 5.07, 4.113], [12.834, 13.854, 3.376], [1.357, 0.255, 5.881], [0.782, 13.564, 12.5], [8.826, 12.304, 2.336], [8.099, 11.423, 10.048], [4.038, 11.715, 8.867], [10.911, 3.875, 12.449], [6.667, 1.455, 2.408], [14.553, 2.628, 13.088], [13.648, 7.537, 8.915], [7.31, 2.802, 12.661], [1.693, 5.703, 11.083], [5.503, 1.572, 6.234], [3.346, 0.084, 9.972], [4.13, 9.389, 12.294], [5.776, 11.953, 4.928], [11.241, 12.018, 12.917], [13.339, 14.569, 9.161], [9.086, 3.43, 4.499], [9.535, 0.455, 10.36], [6.493, 8.049, 6.353], [8.852, 14.643, 6.211], [3.314, 7.757, 8.639], [6.093, 13.351, 13.784], [6.896, 6.695, 10.734], [8.337, 3.674, 8.681], [12.546, 8.24, 12.886], [3.287, 2.398, 2.939], [12.534, 2.28, 5.666], [13.645, 10.974, 7.191], [11.552, 9.532, 4.522], [2.638, 5.947, 0.75], [9.553, 0.175, 14.59], [12.37, 3.851, 9.264], [4.543, 3.992, 9.729], [13.351, 7.158, 2.031]]}}, "run_times": ["melt and quench on a learned NEP in LAMMPS, and an anneal on PET-MAD-S 1.6, 6 runs (100 atoms): 676 to 1,263 s each on 4 vCPUs (AMD EPYC, Intel Xeon).", "r²SCAN+rVV10 relaxation in VASP, 6 runs (100 atoms): 421 to 1,326 s each on 16 vCPUs (AMD EPYC, Intel Xeon).", "r²SCAN response to a field in VASP, with no result, 3 runs: 96 to 4,004 s each on 16 vCPUs (AMD EPYC, Intel Xeon).", "r²SCAN+rVV10 elastic constants in VASP, 6 runs (100 atoms): 888 to 2,991 s each on 16 vCPUs (AMD EPYC).", "HSE06 levels in VASP, 4 runs (100 atoms): 168 to 303 s each on 16 vCPUs (AMD EPYC, Intel Xeon).", "r²SCAN optical spectrum in VASP, 4 runs (100 atoms): 402 to 939 s each on 16 vCPUs (AMD EPYC).", "r²SCAN response to a field in VASP (100 atoms): 6,704 s on 16 vCPUs (AMD EPYC).", "r²SCAN+rVV10 force constants in VASP (100 atoms): 476 s on 16 vCPUs (Intel Xeon)."]}